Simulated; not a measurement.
{"formula": "ZnSe2", "space_group": "Pa-3", "property": "quasiparticle band gap", "method": {"name": "G₀W₀ from r²SCAN, without phonons or spin–orbit coupling, but for the values that name the coupling", "program": "dft", "known_error": "In our tests on 44 semiconductors without heavy atoms, none an oxide, G₀W₀ from r²SCAN missed the measured band gap by 0.15 eV on average, and was more often too wide."}, "notes": ["For the gap with spin–orbit coupling, each band edge is moved as the coupling moves it in r²SCAN.", "The DFT code gives the quasiparticle levels, and our own scripts extrapolate them in plane waves and k-points and interpolate them onto a denser mesh of k-points.", "Coordinates of k are in the reciprocal axes of the conventional cell."], "values": {"band_gap_eV": 1.73, "gap_type": "indirect", "valence_top_at": "Γ", "conduction_bottom_at": "near k = (0.2, 0.2, 0.2)", "least_direct_gap_eV": 2.04, "least_direct_gap_at": "near k = (0.3, 0, 0)", "numerical_error_eV": 0.06, "quasiparticle_weight_at_valence_top": 0.77, "quasiparticle_weight_at_conduction_bottom": 0.78, "gap_between_the_same_states_in_r²SCAN_eV": 1.14, "gap_between_the_same_states_with_bare_exchange_eV": 7.0, "band_gap_with_spin_orbit_eV": 1.72, "least_direct_gap_with_spin_orbit_eV": 2.03}, "structure": {"cell": {"a": 6.307}, "sites": [["Zn", "4a", 0, 0, 0], ["Se", "8c", 0.3917, 0.3917, 0.3917]], "relaxed_in": "r²SCAN", "starting_structure": "a calculated one from the Materials Project"}, "ground_state": {"method": "r²SCAN", "program": "dft", "energy_above_hull_meV_per_atom": 135, "band_gap_eV": 1.14, "magnetic_order": "none"}, "notes_on_the_results": {"notes": ["On 64 k-points, with the screening and the empty bands cut off at 100 eV, G₀W₀'s gap is an unconverged 1.73 eV. Extrapolating the mesh, from 32 and 64 points, changes that by −0.01 eV. Extrapolating the basis, by runs with harder PAW files and cutoffs of up to 260 eV on a coarser mesh, and by a remainder that is fitted to higher cutoffs in small cells, changes it by +0.02 eV. An edge lies between the mesh's points, where the correction is interpolated. The numerical error is about ±0.06 eV, mostly from the basis.", "Spin–orbit coupling changes r²SCAN's gap by under 0.02 eV."]}, "run_times": {"this_property": ["G₀W₀@r²SCAN quasiparticle energies with their ground state, 3 runs (12 atoms): from 15 s (32 k-points, 658 bands, 100 eV screening cutoff) to 30 s (4×4×4 k-mesh, 658 bands, 100 eV screening cutoff) on 16 vCPUs (AMD EPYC), summing to 70 s.", "G₀W₀@r²SCAN quasiparticle energies with their ground state, 3 runs (12 atoms, 4 k-points): from 13 s (658 bands, 100 eV screening cutoff) to 35 s (1,312 bands, 165 eV screening cutoff) on 4 vCPUs (AMD EPYC), summing to 66 s.", "r²SCAN single point with band energies, 2 runs (12 atoms, 54 k-points): 6 s (bands at 1 k-point) and 8 s (bands at 7 k-points) on 4 vCPUs (Intel Xeon 6975P-C).", "r²SCAN+SOC single point with band energies (12 atoms, 54 k-points, with a search for the band edges over many further k-points): 15 s on 16 vCPUs (AMD EPYC).", "Together these used 28 vCPU-minutes."]}}